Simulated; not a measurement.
{"formula": "Sc4Rh2CuZn", "space_group": "R-3m", "property": "relaxed structure and formation energy", "method": {"name": "r²SCAN", "program": "dft", "known_error": "On alloys and other crystals with few anions or none in our tests, it missed measured formation enthalpies by 0.05 eV per atom and volumes by 1.5% on average. Its competing phases and elements may have used any of our builds. Put on one zero, their energies agreed within 0.13 meV per atom in nine of ten, but about one magnetic run in fifty ended in another state."}, "notes": ["A learned potential took the relaxation's first steps, and DFT finished it. No distortion of lower symmetry was looked for, except any that an order of spins or orbitals brings, so the crystal may be unstable against one.", "The hull is built from a list of measured and predicted phases of these elements, in the same method. Most of those were relaxed by a learned potential and then loosely by DFT, which in a few left the potential's cell as it was.", "In our tests the cohesive energies of 22 transition metals missed by 0.4 eV per atom on average, and a compound carries its elements' errors in proportion.", "The states at the Fermi level are averaged over about 0.1 eV.", "A label such as Sc1 counts that element's sites, in the structure's order.", "The formation energy is relative to hcp Sc (ferromagnetic in r²SCAN, unlike the real metal; the moments lower that metal by about 40 meV per Sc atom), fcc Rh, fcc Cu and hcp Zn.", "Our list of phases has no other structure of this formula, so none was compared."], "structure": {"cell": {"a": 4.594, "c": 22.499}, "sites": [["Sc", "6c", 0, 0, 0.1232], ["Sc", "6c", 0, 0, 0.3733], ["Rh", "6c", 0, 0, 0.2496], ["Cu", "3a", 0, 0, 0], ["Zn", "3b", 0, 0, 0.5]], "relaxed_in": "r²SCAN", "before_relaxation": {"source": "a calculated one from the Alexandria database", "space_group": "R-3m", "cell": {"a": 4.619, "c": 22.732}, "sites": [["Sc", "6c", 0, 0, 0.1231], ["Sc", "6c", 0, 0, 0.3735], ["Rh", "6c", 0, 0, 0.2497], ["Cu", "3a", 0, 0, 0], ["Zn", "3b", 0, 0, 0.5]]}}, "values": {"formation_energy_eV_per_atom": -0.677, "energy_above_hull_meV_per_atom": 29, "cohesive_energy_eV_per_atom": 4.72, "band_gap_eV": 0.0, "states_at_fermi_level_per_eV_per_atom": 0.61, "unenhanced_sommerfeld_coefficient_mJ_per_K2_per_mol_of_atoms": 1.43, "density_g_per_cm3": 6.23, "volume_Å3_per_atom": 17.13, "magnetic_order": "none", "dimensions_of_bonding": 3, "is_polar": false, "nearest_neighbours_Å": {"Sc–Cu": 2.77, "Sc–Rh": 2.78, "Sc–Zn": 2.83}, "neighbours": {"Sc1": "1 Cu at 2.77 Å, 4 Rh (3 at 2.80 and 1 at 2.84 Å), 3 Zn at 2.83 Å and 6 Sc (3 at 3.25 and 3 at 3.30 Å)", "Sc2": "4 Rh (1 at 2.78 and 3 at 2.83 Å), 3 Cu at 2.80 Å, 1 Zn at 2.85 Å and 6 Sc (3 at 3.21 and 3 at 3.25 Å)", "Rh": "8 Sc at 2.78 to 2.84 Å, 3 Zn at 3.24 Å and 3 Cu at 3.25 Å", "Cu": "8 Sc (2 at 2.77 and 6 at 2.80 Å) and 6 Rh at 3.25 Å", "Zn": "8 Sc (6 at 2.83 and 2 at 2.85 Å) and 6 Rh at 3.24 Å"}, "lowest_mixture_of_other_formulas": [{"formula": "Sc2RhCu", "space_group": "Pmma", "share_of_atoms": 0.5, "formation_energy_eV_per_atom": -0.671, "structure_is_from": "Alexandria"}, {"formula": "Sc5Rh4Zn", "space_group": "P4/mmm", "share_of_atoms": 0.263, "formation_energy_eV_per_atom": -0.94, "structure_is_from": "OQMD"}, {"formula": "Sc6RhZn5", "space_group": "Cmmm", "share_of_atoms": 0.237, "formation_energy_eV_per_atom": -0.519, "structure_is_from": "Alexandria"}], "energy_above_that_mixture_meV_per_atom": 29}, "notes_on_the_results": {"notes": ["No lower state came from starting with parallel or opposed spins."]}, "run_times": {"relaxation_and_ground_state": ["The learned potential PET-MAD, first guess at the structure, which DFT may not use (8 atoms): 9 s on 4 vCPUs (Intel Xeon).", "r²SCAN single point, 11 runs: from 8 s (8 atoms, 256 k-points, light settings) to 36 s (16 atoms, 128 k-points, spin-polarised, light settings) on 4 vCPUs (AMD EPYC), summing to 3.2 min.", "r²SCAN relaxation (8 atoms, 256 k-points, 6 steps): 17 s on 4 vCPUs (AMD EPYC).", "r²SCAN single point with band energies (8 atoms, 392 k-points, bands at 154 k-points): 20 s on 4 vCPUs (AMD EPYC).", "Together these used 16 vCPU-minutes."]}}